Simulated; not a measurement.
{"formula": "WTe2", "space_group": "P-6m2", "property": "refractive index and optical absorption", "method": {"name": "r²SCAN with spin–orbit coupling, by independent particles, with the shift that would give HSE06's gap without the coupling, and without excitons, local fields or phonons", "program": "dft", "known_error": "In our tests it missed 15 measured gaps of compounds of Tl, Pb or Bi by 0.4 eV on average, mostly too low, and eight refractive indices were 4% too high."}, "notes": ["Each transition is smeared by 0.1 eV, which limits how well an onset is placed.", "Local fields would lower the index and the absorption most for light polarised perpendicular to its layers. In our tests on four layered semiconductors, that index less the one within the layers was 0.2 to 0.6 too high, so a large birefringence may be half the real one, and a small one many times too small or of the wrong sign.", "The onsets share the error of HSE06's gap. In our tests on 150 semiconductors to which it gave 1 to 4 eV, HSE06 missed the measured gap by 0.3 eV on average, and was up to about 1 eV too narrow in ionic ones.", "The remaining notes are on the crystal's structure and ground state.", "Without spin–orbit coupling, a narrow gap in r²SCAN+rVV10 of a compound of Sb, Te, Hg or Tl can be too wide as well as too narrow.", "With spin–orbit coupling a gap in r²SCAN+rVV10 is usually too narrow, so it needn't be nearer the real one than the gap without."], "caution": "The crystal's structure or ground state is in some doubt; see the notes after the results.", "values": {"refractive_index_at_long_wavelengths": 3.56, "electronic_permittivity": 12.7, "refractive_index_at_589_nm": 4.08, "refractive_index_at_589_nm_by_polarisation": {"across c": 4.46, "along c": 3.3}, "birefringence_at_long_wavelengths": 0.929, "birefringence_at_589_nm": 1.156, "abbe_number": null, "onset_of_direct_absorption_at_1_per_μm_eV": 1.15, "onset_above_band_gap_eV": 0.07, "onset_of_direct_absorption_at_10_per_μm_eV": 1.76, "direct_absorption_at_589_nm_per_μm": 22, "efficiency_of_an_ideal_solar_cell_0.5_μm_thick_by_direct_absorption_percent": 30.7}, "structure": {"cell": {"a": 3.535, "c": 7.843}, "sites": [["W", "1a", 0, 0, 0], ["Te", "2h", "1/3", "2/3", 0.2296]], "relaxed_in": "r²SCAN+rVV10", "starting_structure": "a calculated one from the Alexandria database"}, "ground_state": {"method": "r²SCAN+rVV10", "program": "dft", "energy_above_hull_meV_per_atom": 65, "magnetic_order": "none"}, "notes_on_the_results": {"notes": ["Every transition is moved up by 0.30 eV, which without the coupling would make the least direct gap 1.45 eV, as in HSE06. The coupling narrows r²SCAN's least direct gap by 0.35 eV, to 0.80 eV, which the shift makes 1.10 eV. It narrows r²SCAN's band gap by 0.38 eV, and the same change turns the 1.45 eV in HSE06 into 1.08 eV.", "Some polarisation reaches 1 per μm at 1.13 eV, and at 2.00 eV all of them do, a spread of 0.87 eV. By axis, it is first reached at 1.13 eV across c and 2.00 eV along c.", "Up to 8 eV, the mean ε₂, smoothed by 0.1 eV, has peaks of 11 at 2.7 eV, 12 at 3.9 eV and 15 at 4.7 eV.", "Light of 589 nm lies above the direct gap, so the index there is the real part of a complex one, which we haven't tested and which can change fast with the wavelength. The mean index doesn't rise from 656 nm to 486, where it is 4.22 and 3.89, so it has no Abbe number.", "Sunlight (AM1.5G) offers 44.7 mA/cm² above the band gap of 1.08 eV, of which a film 500 nm thick on a mirror, with no reflection at its front, absorbs 42.5. With only the radiative loss of a perfect absorber with that gap, a film's efficiency would be 30.7%.", "Without the coupling, by the same functional and shift, absorption would reach 1 per μm at 1.45 eV, which is at its band gap of 1.45 eV; the spread between polarisations would be 0.80 eV; at 589 nm the absorption would be 10 per μm and the index 4.31; a film's efficiency would be 32.7%.", "HSE06's own gap with the coupling is 0.97 eV, where this spectrum takes 1.08.", "The remaining notes are on the crystal's structure and ground state.", "The crystal lies 65 meV per atom above another structure of this formula, one from the Materials Project in space group Pmn2_1."]}, "run_times": {"this_property": ["r²SCAN single point, 2 runs (3 atoms): 5 s (147 k-points) and 7 s (605 k-points) on 4 vCPUs (AMD EPYC).", "r²SCAN single point with band energies, 2 runs (3 atoms, 147 k-points): 5 s (bands at 6 k-points) and 7 s (bands at 78 k-points) on 4 vCPUs (AMD EPYC).", "HSE06 single point with band energies (3 atoms, 256 k-points, bands at 3 k-points): 16 s on 16 vCPUs (AMD EPYC).", "r²SCAN+SOC single point with band energies (3 atoms, 147 k-points, with a search for the band edges over many further k-points): 9 s on 4 vCPUs (AMD EPYC).", "r²SCAN+SOC single point with independent-particle optics (3 atoms, 500 k-points, 62,500-point k-mesh for the optics, 42 empty bands): 13 min on 16 vCPUs (AMD EPYC).", "r²SCAN single point with independent-particle optics (3 atoms, 500 k-points, 62,500-point k-mesh for the optics, 21 empty bands): 2.2 min on 16 vCPUs (AMD EPYC).", "r²SCAN single point with independent-particle optics (3 atoms, 256 k-points, 21 empty bands, k·p interpolation between the k-points): 43 s on 4 vCPUs (AMD EPYC).", "Together these used 4.3 vCPU-hours."]}}